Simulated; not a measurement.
{"material": "amorphous Al₇₅Hf₂₅ oxynitride with 12% N", "family": "amorphous high-κ oxides", "design": {"base": "Al", "second": "Hf", "second_percent": 25, "third": null, "third_percent": 0, "fourth": null, "fourth_percent": 0, "nitrogen": 12}, "nominal_atomic_percent": {"Al": 29.61, "Hf": 9.87, "N": 7.26, "O": 53.26}, "method": "One cell of this glass, which learned potentials quenched from the melt and DFT then relaxed. One cell's values scatter about the glass's. Springs kept the hot anions from pairing. So fast a quench leaves more disorder than a real glass has, and the composition may really crystallise or unmix. VASP then calculated the cells in r²SCAN+rVV10 at one k-point, without spin. A cell counts as relaxed if no force is over 0.15 eV/Å. A learned potential proposes how the ions follow a strain or a field, and directions in which it slides are pinned. That can leave one cell's modulus a fifth too high. The moduli are Voigt's averages, an upper bound. Neighbours are counted within 1.32 times the cation's usual distance to its three nearest anions, and their means are over the cations. The mean bond length averages each kind of bond's median. The formation energy is from the elements' crystals and molecules, whose runs had their own cutoff and k-meshes, with no correction. The electrons' responses are plain r²SCAN's. The spectrum is of independent electrons on a finer mesh, with the empty bands raised by HSE06's shift. Tauc's line is fitted where α is 30,000 to 200,000 per cm, and no gap is given where it ends well below the cells' lowest transitions. The index is at 633 nm, from ε∞ in a finite field, with that spectrum's dispersion.", "check_against_measurements": {"summary": "Against measurements on dense films and bulk glasses of oxides and oxynitrides, this method's mean error, and its root-mean-square error in a change, were: density 1% low and 5% (45 cases); Young's modulus 18% low and 21% (29 cases); index 1% high and 3% (34 cases); dielectric constant κ 3% low and 37% (76 cases); Tauc gap 13% low and 23% (31 cases, and 1 with no value). Over amorphous materials of all sorts, they were 1% high and 2% for 50 bond lengths, and 1% high and 13% for 53 coordination numbers. No formation energy or thermal conductivity was compared.", "properties": {"density": {"bar": "met", "least_change_taken_as_resolved": "12%"}, "Young's modulus": {"bar": "missed, with an error in a change of 21% (23% among films), against a bar of 11% and 64% for predicting no change", "least_change_taken_as_resolved": "26%"}, "refractive index": {"bar": "missed, with an error in a change of 4.1% among films, against a bar of 3.5% and 19% for predicting no change", "least_change_taken_as_resolved": "7%"}, "dielectric constant κ": {"bar": "missed, with an error in a change of 37% (45% among films), against a bar of 15% and 90% for predicting no change", "least_change_taken_as_resolved": "57%"}, "Tauc gap": {"bar": "missed, with an error in a change of 23%, against a bar of 9% and 39% for predicting no change", "least_change_taken_as_resolved": "26%"}, "mean bond length": {"bar": "missed, with an error in a change of 2.7% among films, against a bar of 2% and 22% for predicting no change", "least_change_taken_as_resolved": "4%"}, "mean coordination number": {"bar": "missed, with an error in a change of 13% (15% among films), against a bar of 10% and 69% for predicting no change", "least_change_taken_as_resolved": "17%"}}}, "atoms_in_the_cell": {"Al": 29, "Hf": 10, "N": 7, "O": 53}, "density_g_per_cm3": 5.143, "youngs_modulus_gpa": 137.741, "mean_coordination": 4.846, "mean_bond_length_angstrom": 1.911, "formation_energy_ev_per_atom": -3.106, "bulk_modulus_gpa": 123.163, "shear_modulus_gpa": 52.429, "failures": [], "structure_from_the_learned_potential": {"cubic_cell_side_angstrom": 10.454, "positions_angstrom": {"Al": [[9.093, 9.233, 4.251], [3.544, 7.979, 3.657], [9.533, 6.21, 4.82], [8.593, 4.633, 2.412], [5.306, 6.186, 5.403], [8.642, 5.966, 9.962], [7.071, 1.083, 10.021], [3.267, 9.719, 5.704], [9.94, 7.253, 1.799], [2.115, 8.256, 1.304], [6.168, 9.821, 4.628], [1.066, 1.897, 9.387], [1.143, 6.243, 9.352], [2.129, 2.428, 5.882], [7.829, 8.135, 6.674], [2.617, 5.602, 1.352], [2.352, 0.278, 1.843], [10.129, 0.775, 6.985], [7.184, 4.175, 6.388], [4.144, 1.81, 10.318], [4.713, 7.067, 0.019], [6.663, 3.965, 9.031], [0.674, 4.644, 3.655], [2.744, 2.913, 2.814], [6.495, 7.51, 2.682], [9.329, 3.136, 10.105], [7.113, 0.785, 7.07], [5.846, 6.436, 8.16], [4.9, 9.938, 8.194]], "Hf": [[7.346, 8.696, 10.01], [3.505, 4.267, 8.502], [2.01, 6.757, 6.414], [10.131, 4.456, 7.223], [10.298, 1.694, 4.153], [9.924, 0.085, 1.354], [5.039, 2.26, 5.378], [5.509, 4.829, 2.86], [6.909, 1.459, 2.357], [2.202, 9.389, 9.096]], "N": [[9.897, 0.066, 5.312], [0.7, 5.513, 5.413], [9.842, 5.955, 3.033], [1.334, 9.856, 0.529], [5.889, 1.022, 3.964], [5.068, 6.787, 3.685], [8.052, 10.374, 0.543]], "O": [[0.051, 3.202, 8.801], [0.379, 2.418, 6.326], [2.32, 8.284, 5.06], [5.058, 3.188, 9.494], [2.272, 5.144, 10.154], [3.437, 9.245, 7.392], [2.676, 2.538, 9.434], [7.251, 5.904, 2.512], [3.114, 9.322, 2.479], [7.627, 2.718, 9.989], [6.519, 0.053, 8.743], [0.985, 0.478, 8.257], [6.9, 2.412, 6.22], [3.832, 6.141, 6.316], [0.831, 7.062, 0.621], [1.68, 5.125, 7.791], [6.948, 5.752, 9.532], [1.652, 2.974, 4.251], [1.445, 7.673, 8.246], [8.622, 5.01, 5.743], [8.816, 0.95, 2.918], [9.674, 3.498, 3.413], [8.261, 8.144, 8.34], [5.221, 0.67, 6.776], [3.481, 3.203, 6.646], [5.812, 4.646, 7.549], [10.349, 1.834, 0.329], [4.438, 5.561, 1.261], [7.095, 3.443, 2.422], [9.083, 4.605, 0.622], [4.387, 6.01, 9.06], [8.667, 1.009, 7.833], [5.579, 8.171, 8.915], [7.217, 9.699, 6.079], [3.221, 8.008, 10.408], [1.875, 4.356, 2.313], [3.857, 0.188, 9.488], [5.7, 1.283, 0.719], [5.967, 4.533, 5.006], [7.299, 8.874, 3.562], [4.607, 9.101, 4.751], [8.197, 4.026, 7.932], [8.666, 7.407, 0.54], [9.016, 7.791, 5.374], [2.926, 0.952, 5.366], [6.463, 6.979, 6.537], [9.923, 8.837, 2.654], [5.973, 7.93, 1.02], [3.179, 1.785, 1.501], [9.933, 5.858, 8.79], [2.494, 6.971, 2.507], [0.991, 0.907, 2.755], [4.272, 3.306, 3.553]]}}, "structure_relaxed_by_dft": {"cubic_cell_side_angstrom": 10.429, "positions_angstrom": {"Al": [[9.08, 9.216, 4.231], [3.541, 7.955, 3.65], [9.509, 6.193, 4.801], [8.568, 4.621, 2.398], [5.3, 6.173, 5.379], [8.616, 5.978, 9.914], [7.058, 1.084, 10.0], [3.242, 9.7, 5.678], [9.915, 7.231, 1.788], [2.108, 8.239, 1.313], [6.153, 9.792, 4.617], [1.061, 1.889, 9.386], [1.143, 6.224, 9.323], [2.123, 2.43, 5.875], [7.82, 8.114, 6.656], [2.592, 5.59, 1.345], [2.366, 0.276, 1.842], [10.106, 0.768, 6.981], [7.169, 4.167, 6.379], [4.137, 1.8, 10.293], [4.696, 7.041, 0.022], [6.642, 3.965, 9.022], [0.665, 4.622, 3.644], [2.719, 2.895, 2.806], [6.48, 7.488, 2.667], [9.303, 3.145, 10.063], [7.095, 0.785, 7.057], [5.814, 6.425, 8.124], [4.888, 9.911, 8.166]], "Hf": [[7.31, 8.679, 9.98], [3.495, 4.253, 8.487], [2.003, 6.742, 6.398], [10.11, 4.441, 7.201], [10.289, 1.697, 4.159], [9.903, 0.09, 1.36], [5.031, 2.265, 5.367], [5.498, 4.792, 2.844], [6.906, 1.426, 2.347], [2.199, 9.364, 9.077]], "N": [[9.892, 0.054, 5.309], [0.698, 5.492, 5.395], [9.821, 5.932, 3.02], [1.339, 9.839, 0.538], [5.876, 1.021, 3.956], [5.061, 6.765, 3.666], [8.026, 10.349, 0.564]], "O": [[0.064, 3.191, 8.775], [0.37, 2.416, 6.315], [2.297, 8.268, 5.041], [5.049, 3.187, 9.487], [2.264, 5.119, 10.125], [3.42, 9.23, 7.364], [2.671, 2.525, 9.411], [7.231, 5.886, 2.504], [3.13, 9.299, 2.474], [7.604, 2.718, 9.971], [6.509, 0.043, 8.731], [0.979, 0.473, 8.253], [6.898, 2.406, 6.211], [3.829, 6.13, 6.294], [0.837, 7.034, 0.618], [1.677, 5.114, 7.765], [6.915, 5.759, 9.507], [1.643, 2.987, 4.254], [1.446, 7.655, 8.225], [8.596, 5.002, 5.731], [8.808, 0.927, 2.939], [9.638, 3.48, 3.396], [8.248, 8.095, 8.326], [5.213, 0.681, 6.772], [3.472, 3.205, 6.636], [5.795, 4.632, 7.528], [10.308, 1.842, 0.34], [4.419, 5.54, 1.257], [7.078, 3.42, 2.412], [9.046, 4.613, 0.6], [4.365, 6.0, 9.034], [8.646, 1.013, 7.833], [5.552, 8.16, 8.872], [7.197, 9.673, 6.071], [3.21, 7.986, 10.387], [1.856, 4.336, 2.296], [3.851, 0.182, 9.464], [5.683, 1.276, 0.717], [5.952, 4.516, 4.987], [7.282, 8.859, 3.539], [4.594, 9.074, 4.752], [8.179, 4.032, 7.933], [8.647, 7.409, 0.533], [8.99, 7.773, 5.35], [2.931, 0.964, 5.344], [6.455, 6.961, 6.514], [9.914, 8.809, 2.648], [5.956, 7.909, 1.007], [3.182, 1.786, 1.489], [9.915, 5.849, 8.758], [2.486, 6.95, 2.513], [1.019, 0.919, 2.758], [4.248, 3.295, 3.547]]}}, "run_times": ["melt and quench on the learned potential PET-MAD-S 1.6 (with VASP's single points, to correct its pressure), 6 runs (96 to 101 atoms): 5,967 to 6,623 s each on 4 vCPUs (AMD EPYC).", "r²SCAN+rVV10 relaxation in VASP, 6 runs (96 to 101 atoms): 205 to 444 s each on 16 vCPUs (AMD EPYC, Intel Xeon).", "r²SCAN response to a field in VASP, 4 runs (96 to 101 atoms): 708 to 1,719 s each on 16 vCPUs (AMD EPYC, Intel Xeon).", "r²SCAN+rVV10 force constants in VASP, 4 runs (96 to 101 atoms): 431 to 795 s each on 16 vCPUs (AMD EPYC, Intel Xeon).", "r²SCAN+rVV10 elastic constants in VASP, 6 runs (96 to 101 atoms): 631 to 938 s each on 16 vCPUs (AMD EPYC, Intel Xeon).", "HSE06 levels in VASP, 4 runs (96 to 101 atoms): 99 to 298 s each on 16 vCPUs (AMD EPYC, Intel Xeon).", "r²SCAN optical spectrum in VASP, 4 runs (96 to 101 atoms): 309 to 538 s each on 16 vCPUs (AMD EPYC, Intel Xeon)."]}